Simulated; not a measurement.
{"formula": "NaAc2InS5", "space_group": "Cmc2_1", "property": "relaxed structure and formation energy", "method": {"name": "r²SCAN", "program": "dft", "known_error": "On compounds other than oxides and halides in our tests, it missed measured formation enthalpies by 0.06 eV per atom and volumes by 1.6% on average."}, "notes": ["A learned potential took the relaxation's first steps, and DFT finished it. No distortion of lower symmetry was looked for, except any that an order of spins or orbitals brings, so the crystal may be unstable against one.", "The values with spin–orbit coupling rest on a further run, with no atom moved. All the others leave it out.", "The hull is built from a list of measured and predicted phases of these elements, in the same method. Most of those were relaxed by a learned potential and then loosely by DFT, which in a few left the potential's cell as it was.", "A label such as Ac1 counts that element's sites, in the structure's order.", "Our list of phases has no other structure of this formula, so none was compared.", "Actinium has no stable isotope, so this crystal is radioactive.", "The gap in r²SCAN is typically 20 to 30% too narrow, by our tests."], "structure": {"cell": {"a": 4.18, "b": 17.557, "c": 12.161}, "sites": [["Na", "4a", 0, 0.2108, 0], ["In", "4a", 0, 0.4435, 0.4434], ["Ac", "4a", 0, 0.1215, 0.6714], ["Ac", "4a", 0, 0.1374, 0.294], ["S", "4a", 0, 0.0448, 0.0519], ["S", "4a", 0, 0.2915, 0.6584], ["S", "4a", 0, 0.3176, 0.3416], ["S", "4a", 0, 0.3661, 0.9894], ["S", "4a", 0, 0.4955, 0.7609]], "relaxed_in": "r²SCAN", "before_relaxation": {"source": "a calculated one from the Alexandria database", "space_group": "Cmc2_1", "cell": {"a": 4.184, "b": 17.59, "c": 12.196}, "sites": [["Na", "4a", 0, 0.2111, 0], ["In", "4a", 0, 0.4452, 0.4445], ["Ac", "4a", 0, 0.1212, 0.6719], ["Ac", "4a", 0, 0.138, 0.2944], ["S", "4a", 0, 0.045, 0.0559], ["S", "4a", 0, 0.2909, 0.6605], ["S", "4a", 0, 0.3187, 0.3403], ["S", "4a", 0, 0.3669, 0.9896], ["S", "4a", 0, 0.4948, 0.7605]]}}, "values": {"formation_energy_eV_per_atom": -1.889, "energy_above_hull_meV_per_atom": 12, "cohesive_energy_eV_per_atom": 4.7, "band_gap_eV": 1.78, "gap_is_direct": true, "least_direct_gap_eV": 1.78, "density_g_per_cm3": 5.6, "volume_Å3_per_atom": 24.79, "magnetic_order": "none", "formation_energy_with_spin_orbit_eV_per_atom": -1.885, "band_gap_with_spin_orbit_eV": 1.76, "least_direct_gap_with_spin_orbit_eV": 1.76, "dimensions_of_bonding": 3, "is_polar": true, "nearest_neighbours_Å": {"In–S": 2.46, "Na–S": 2.73, "Ac–S": 2.94}, "neighbours": {"Na": "6 S at 2.73 to 2.98 Å [NaS₆ octahedron, angles 81 to 98°]", "In": "4 S (1 at 2.46, 2 at 2.48 and 1 at 2.53 Å) [InS₄, with angles of 87, 109, 115 and 116°]", "Ac1 and Ac2": "8 S at 2.94 to 3.36 Å", "S1": "2 In at 2.48 Å (115° apart), 1 Na at 2.98 Å and 2 Ac at 3.26 and 3.36 Å", "S2": "2 Na at 2.84 Å and 3 Ac (2 at 2.94 and 1 at 2.99 Å)", "S3": "1 In at 2.53 Å, 2 Na at 2.89 Å and 3 Ac (2 at 3.13 and 1 at 3.22 Å)", "S4": "1 Na at 2.73 Å and 4 Ac (2 at 3.05 and 2 at 3.17 Å)", "S5": "1 In at 2.46 Å and 4 Ac (2 at 3.16 and 2 at 3.23 Å)"}, "shortest_distances_of_other_pairs_Å": {"Na–In": 3.49, "Na–Ac": 3.8}, "lowest_mixture_of_other_formulas": [{"formula": "NaAc5S8", "space_group": "I-4", "share_of_atoms": 0.389, "formation_energy_eV_per_atom": -2.428, "structure_is_by_analogy": true}, {"formula": "NaInS2", "space_group": "R-3m", "share_of_atoms": 0.333, "formation_energy_eV_per_atom": -1.107, "structure_is_from": "the Materials Project"}, {"formula": "Ac3InS6", "space_group": "Cmc2_1", "share_of_atoms": 0.278, "formation_energy_eV_per_atom": -2.118, "structure_is_from": "Alexandria"}], "energy_above_that_mixture_meV_per_atom": 12}, "notes_on_the_results": {"notes": ["Through its 6 S, Na shares a face with 1 Ac, edges with 2 Na, 2 In and 5 Ac, and corners with 5 Ac. Through its 4 S, In shares edges with 2 Na and 2 Ac, and corners with 2 In (In–S–In 115°) and 7 Ac. Through its 8 S, Ac1 shares faces with 3 Ac, edges with 3 Na, 2 In and 3 Ac, and corners with 3 Na, 2 In and 4 Ac. Through its 8 S, Ac2 shares faces with 1 Na and 3 Ac, edges with 2 Na and 3 Ac, and corners with 2 Na, 5 In and 4 Ac.", "The formation energy is relative to bcc Na, tetragonal In, fcc Ac and orthorhombic S₈.", "No moments survive from a start with parallel spins.", "The band gap is direct, at Γ."]}, "run_times": {"relaxation_and_ground_state": ["The learned potential PET-MAD, first guess at the structure, which DFT may not use (18 atoms): 10 s on 4 vCPUs (AMD EPYC).", "r²SCAN single point, 2 runs (18 atoms): 39 s (20 k-points) and 3.5 min (24 k-points, spin-polarised) on 4 vCPUs (Intel Xeon).", "r²SCAN single point (18 atoms, 120 k-points): 29 s on 16 vCPUs (Intel Xeon).", "r²SCAN relaxation (18 atoms, 24 k-points, 5 steps): 83 s on 16 vCPUs (Intel Xeon).", "r²SCAN single point with band energies (18 atoms, 24 k-points, bands at 48 k-points): 64 s on 16 vCPUs (Intel Xeon).", "r²SCAN single point with band energies (18 atoms, 24 k-points, bands at 4 k-points): 60 s on 4 vCPUs (Intel Xeon).", "r²SCAN+SOC single point with band energies (18 atoms, 20 k-points, bands at 8 k-points): 2.3 min on 16 vCPUs (Intel Xeon).", "Together these used 1.8 vCPU-hours."]}}